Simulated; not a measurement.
{"formula": "Ag2SO4", "space_group": "Fd-3m", "property": "electric field gradients and quadrupole couplings", "method": {"name": "r²SCAN", "program": "dft", "known_error": "In our tests on 74 crystals, 83 quadrupole couplings of various elements lay typically 10% from the measured ones, and within 25% four times in five, though small ones can be far off."}, "notes": ["The gradients are for atoms at rest. Vzz is the tensor's principal value of largest size. A coupling is the size of eQVzz/h, for the isotope's tabulated quadrupole moment Q (Stone, IAEA, INDC(NDS)-0833, 2021).", "The remaining notes are on the crystal's structure and ground state.", "r²SCAN puts Cu's and Ag's filled d levels too high, so such a compound's gap is typically 0.8 to 1.5 eV too narrow, and can close."], "caution": "The crystal's structure or ground state is in some doubt; see the notes after the results.", "values": {"sites": {"Ag": {"Vzz_1e21_V_per_m2": 11.3, "asymmetry": 0.0}, "S": {"Vzz_1e21_V_per_m2": 0.0}, "O": {"Vzz_1e21_V_per_m2": 15.1, "asymmetry": 0.0, "Vzz_axis": "along ⟨111⟩ (towards a neighbouring S)", "isotope": "17O", "quadrupole_coupling_size_MHz": 9.33, "highest_NQR_line_MHz": 2.8}}}, "structure": {"origin_choice": 2, "cell": {"a": 8.874}, "sites": [["Ag", "16c", 0, 0, 0], ["S", "8b", 0.375, 0.375, 0.375], ["O", "32e", 0.2783, 0.2783, 0.2783]], "relaxed_in": "r²SCAN", "starting_structure": "a calculated one from the Open Quantum Materials Database"}, "ground_state": {"method": "r²SCAN", "program": "dft", "energy_above_hull_meV_per_atom": 43, "magnetic_order": "none"}, "notes_on_the_results": {"notes": ["Among the atoms of O, Vzz lies along 4 different directions.", "By Löwdin's projections, O's p orbital along the axis of Vzz holds 1.45 electrons, and the two across it 1.81 each on average. These counts move charge from anions to cations, so they compare only between sites with like neighbours, and to about 0.03 electron. In our tests such counts followed large changes of a gradient, but not always those of about 10%.", "The remaining notes are on the crystal's structure and ground state.", "The crystal lies 43 meV per atom above another structure of this formula, one from the Materials Project in space group Fddd."]}, "run_times": {"this_property": ["r²SCAN single point with electric field gradients (14 atoms, 6×6×6 k-mesh): 10 s on 4 vCPUs (Intel Xeon).", "r²SCAN single point (14 atoms, 6×6×6 k-mesh): 9 s on 4 vCPUs (Intel Xeon).", "Together these used 76 vCPU-seconds."]}}